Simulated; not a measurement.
{"formula": "Rb2Al2SnSi", "space_group": "P4mm", "property": "orbital make-up of the electronic states", "method": {"name": "r²SCAN, with Löwdin's projections of the states", "program": "our DFT code", "known_error": "In our tests on 61 crystals, our DFT code and VASP agreed within 0.05 eV on a centre and 1 point on a share nine times in ten, but another choice of orbitals often changes a share by 10 to 60% of itself, and typically moves a centre by 0.1 eV, or by 0.3 for an early metal's d and 0.7 for a metal's p."}, "notes": ["Our DFT code projects the states on free atoms' orbitals, made orthogonal by Löwdin's method, and our own script averages over energy, so counts and shares are approximate.", "A shell's centre is the mean energy of the middle 80% of its filled states, over all its element's atoms, and its marks are the means around their 10% and 90% points. Its count includes its share of the bonds, so a formally empty shell has one too.", "Energies are from the Fermi level, and states are counted down to −17 eV. A shell may have gaps between its marks, so its centre is a mean and needn't be a level. Weight in a distant band can pull a mark far out, and the centre too.", "Densities of states are of both spins, and are converged to about 5%, except beside narrow peaks and in dips. Those at the Fermi level are averaged over about 0.1 eV, so beside a steep edge they take in its tail.", "The empty d shell of Rb isn't projected on, though those of Ca, Sr and Ba are. So the other atoms' figures take in part of that weight, and can read up to about a fifth higher than they would beside one of those three.", "The rest of the states lies in shells that aren't named, such as most elements' outer s, or in no orbital, as between the atoms. Most metals' empty p shells aren't projected on, so their neighbours' counts and shares take in part of that weight.", "These states are calculated without spin–orbit coupling, which would split Rb 4p and Sn 5p."], "structure": {"cell": {"a": 4.456, "c": 8.925}, "sites": [["Rb", "1a", 0, 0, 0], ["Rb", "1b", 0.5, 0.5, 0.3041], ["Al", "2c", 0.5, 0, 0.6703], ["Sn", "1a", 0, 0, 0.48], ["Si", "1b", 0.5, 0.5, 0.8286]], "relaxed_in": "r²SCAN", "starting_structure": "a calculated one from the Open Quantum Materials Database"}, "values": {"filled_shells": {"Rb 4p": {"electrons_per_atom": 6.0, "centre_eV": -12.72, "lower_mark_eV": -12.9, "upper_mark_eV": -12.6}, "Al 3p": {"electrons_per_atom": 1.9, "centre_eV": -4.06, "lower_mark_eV": -8.6, "upper_mark_eV": -1.1}, "Sn 5s": {"electrons_per_atom": 1.4, "centre_eV": -6.87, "lower_mark_eV": -9.3, "upper_mark_eV": -3.0}, "Sn 5p": {"electrons_per_atom": 3.2, "centre_eV": -2.12, "lower_mark_eV": -5.5, "upper_mark_eV": -0.6}, "Si 3p": {"electrons_per_atom": 3.3, "centre_eV": -2.28, "lower_mark_eV": -5.3, "upper_mark_eV": -0.6}}, "states_at_the_fermi_level_per_eV_per_atom": 0.16, "mean_states_per_eV_per_atom_in_ranges_from_the_fermi_level": {"−1.5 to 0 eV": 0.42, "−0.3 to 0 eV": 0.2, "0 to 0.3 eV": 0.15, "0 to 1.5 eV": 0.22}, "shares_at_the_fermi_level_percent": {"Sn 5p": 37, "Si 3p": 25, "Al 3p": 17, "Sn 5s": 1, "the rest": 21}, "states_at_the_fermi_level_per_eV_per_atom_of_its_element": {"Al 3p": 0.081, "Sn 5s": 0.006, "Sn 5p": 0.35, "Si 3p": 0.23}}, "ground_state": {"method": "r²SCAN", "program": "our DFT code", "energy_above_hull_meV_per_atom": 46, "magnetic_order": "none"}, "notes_on_the_results": {"notes": ["Within 1.5 eV of the Fermi level the density of states, per eV and atom and averaged over about 0.1 eV, is highest (0.68) at −0.70 eV. It stays above half of that from −2.12 to −0.53 eV, which reaches beyond those 1.5 eV. Within 1.5 eV of the Fermi level it is lowest (0.090) at +0.40 eV."]}, "run_times": {"this_property": ["Our DFT code, r²SCAN single point with density of states (6 atoms, 256 k-points, 1,800-point k-mesh for the density of states): 60 s on 4 vCPUs (Intel Xeon)."]}}